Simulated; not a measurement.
{"formula": "NaAg7Cl12", "space_group": "Im-3", "property": "band gap", "method": {"name": "HSE06, without phonons or spin–orbit coupling", "program": "dft", "known_error": "In our tests HSE06 and r²SCAN disagreed on which magnets are half-metals, as on Co₂MnSi and Co₂FeSi, and we have no test of one spin's gap against measurement."}, "notes": ["HSE06 exaggerates a metal's splitting of the spins, and can make a half-metal of one that really has no such gap, or no moments.", "The calculation keeps the crystal's symmetry, so it could miss a gap that needs orbitals or charges to order, or atoms to pair.", "The remaining notes are on the crystal's structure and ground state.", "Without a U, r²SCAN can turn an insulating oxide or halide with moments into a metal.", "r²SCAN can give a metal moments that are too large, or that the real one lacks, and can choose the wrong order."], "caution": "Some of these results are doubtful; see the notes after them.", "values": {"band_gap_eV": 0.0, "gap_of_one_spin_eV": 3.64, "sizes_of_the_largest_moments_within_atomic_spheres_μB": {"Ag": 0.38, "Cl": 0.18}}, "structure": {"cell": {"a": 9.793}, "sites": [["Na", "2a", 0, 0, 0], ["Ag", "6b", 0, 0.5, 0.5], ["Ag", "8c", 0.25, 0.25, 0.25], ["Cl", "24g", 0, 0.1752, 0.3112]], "relaxed_in": "r²SCAN", "starting_structure": "a calculated one from the Alexandria database"}, "ground_state": {"method": "r²SCAN", "program": "dft", "energy_above_hull_meV_per_atom": 30, "band_gap_eV": 0.0, "magnetic_order": "ferromagnetic"}, "notes_on_the_results": {"notes": ["It is a half-metal in HSE06: the majority spin has a gap of 3.64 eV, with the Fermi level about 0.1 eV above the gap's lower edge.", "In r²SCAN it isn't a half-metal.", "HSE06's run for the gap ends with other moments than the ground state's: the net moment per formula unit goes from 2.74 to 4.00 μB.", "The remaining notes are on the crystal's structure and ground state.", "In its magnetic order, a distortion strains the crystal by up to 2.5% and shifts atoms by up to 0.08 Å, which is averaged out in the structure that is given."]}, "run_times": {"this_property": ["HSE06 single point with band energies (20 atoms, 32 k-points, bands at 3 k-points, spin-polarised): 3.8 min on 16 vCPUs (Intel Xeon).", "PBEsol+U single point (20 atoms, 2×2×2 k-mesh, spin-polarised): 27 s on 4 vCPUs (Intel Xeon).", "HSE06 single point (20 atoms, 32 k-points, spin-polarised): 1.8 min on 16 vCPUs (Intel Xeon).", "Together these used 92 vCPU-minutes."]}}